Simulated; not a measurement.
{"formula": "Li3W(PO4)2", "space_group": "C2/m", "property": "magnetic ground state among collinear orders", "method": {"name": "r²SCAN+U (U = 3 eV on W)", "program": "dft", "known_error": "On oxides and halides with a U in our tests, it told rightly whether a magnet has a net moment or is an antiferromagnet in 158 of 184, missed measured ordered moments by 0.3 μB on average, and gave an order to 10 of 11 that really have none. Its competing phases and elements may have used any of our builds. Put on one zero, their energies agreed within 0.13 meV per atom in nine of ten, but about one magnetic run in fifty ended in another state."}, "notes": ["The moments are spins alone, and a site's is that within a sphere whose radius is about 0.4 of its atom's shortest bond. That holds only a third to three quarters of a 4d or 5d ion's spin.", "The values with spin–orbit coupling rest on a further run, with no atom moved and the spins started along c. All the others leave it out.", "The gap in r²SCAN+U may be too narrow, but a U on Mo or W can also open a gap in a crystal that is really a metal.", "The magnetic orders were compared without spin–orbit coupling, which is strong on W, and can change which is lowest."], "caution": "Some of these results are doubtful; see the notes after them.", "values": {"magnetic_order": "antiferromagnetic", "kind_of_order_is_decided_in_this_method": true, "net_moment_μB_per_formula_unit": 0.0, "site_moments_μB": {"W": [1.56, -1.56]}, "with_spin_orbit": {"sizes_of_spin_moments_μB": {"W": 1.54}}, "without_it_on_the_same_k_points": {"sizes_of_spin_moments_μB": {"W": 1.56}}, "list_of_orders": [{"order": "the ground state's order (spins opposed in half of the W–W pairs at 5.00 Å and all at 6.14 Å)", "energy_meV_per_magnetic_atom": -5.3}, {"order": "spins opposed in half of the W–W pairs at 5.00 Å and none at 6.14 Å", "energy_meV_per_magnetic_atom": -5.3}, {"order": "spins opposed in all of the W–W pairs at 5.00 Å and all at 6.14 Å", "energy_meV_per_magnetic_atom": -0.3}, {"order": "spins opposed in all of the W–W pairs at 5.00 Å and none at 6.14 Å", "energy_meV_per_magnetic_atom": -0.3}, {"order": "parallel spins", "energy_meV_per_magnetic_atom": 0}]}, "structure": {"cell": {"a": 8.342, "b": 5.529, "c": 6.136, "beta": 90.19}, "sites": [["Li", "2a", 0, 0, 0], ["Li", "4i", 0.3339, 0, 0.2196], ["W", "2c", 0, 0, 0.5], ["P", "4i", 0.3512, 0, 0.7376], ["O", "4i", 0.2425, 0, 0.9326], ["O", "4i", 0.2546, 0, 0.5227], ["O", "8j", 0.0332, 0.2771, 0.2589]], "relaxed_in": "r²SCAN+U (U = 3 eV on W)", "starting_structure": "a calculated one from the Alexandria database"}, "ground_state": {"method": "r²SCAN+U", "program": "dft", "energy_above_hull_meV_per_atom": 31}, "notes_on_the_results": {"notes": ["By their coarse meshes of k-points, the list's energies can be several meV off.", "The lowest calculated mixture of competing phases rests on the fitted energy of W, with which that metal's compounds are usually off by 0.1 eV for each of its atoms, and seldom by over 0.3. Alloys and other metal-rich compounds of W are left out in r²SCAN+U, and one of them might lower the mixture.", "Spins are opposed in half of the W–W pairs at 5.00 Å and in all at 5.53 Å. The spins form alternating (1 1 −1) layers, 3.7 Å apart.", "This is the lowest state found from seven collinear starts. The list's distances and energies, per W, are from rougher runs with fewer k-points, on the structure relaxed from parallel spins. With the full k-points, and relaxed only where that promised a gain, this state lies 5.3 meV per W below parallel spins. Relaxing this order promised next to no gain, so its structure is the one to which the parallel start relaxed. The list leaves out further states, from 0.0 up."]}}